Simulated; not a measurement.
{"formula": "Y2Ni2Te", "space_group": "P-6m2", "property": "optical response and colour of a metal", "method": {"name": "r²SCAN", "program": "dft", "known_error": "In our tests on 21 metals, its reflectance near 633 nm missed the measured one by 4 percentage points in the median, but by 19 to 28 in copper, TiN and AuAl₂, and in an earlier test by 38 in VN."}, "notes": ["The spectrum is that of independent particles, without local fields or spin–orbit coupling. The free electrons' damping isn't calculated, but taken as 0.1 eV. The transitions between bands are smeared by 0.1 eV, and their lifetimes, which would smooth peaks and dips, are left out.", "A reflectance is a flat surface's at normal incidence, and the colour is that of its mirror reflection in daylight. They and ε are means over polarisations. The film is free-standing and has that mean ε, and the sunlight is AM1.5G. The sphere is far smaller than the wavelength, and a value for a range is a mean over photon energy. The dip is the lowest clear local minimum from 390 to 750 nm, and its place is only rough.", "These are the figures of the magnetic order that is given, and can change much with that order. The plasma energy and colour can be far off if the moments are false.", "The lowest plasmon is taken as the first energy at which ε₁ rises through zero with an ε₂ under 2, or under 5 if that zero is sharp. The strongest peak of energy loss can lie far higher. Over 8 eV ε₁ often grazes zero, so the plasmon can be many eV wide, and another zero could have counted. Its energy hasn't been tested against measurement."], "caution": "The crystal's structure or ground state is in some doubt; see the notes after the results.", "structure": {"cell": {"a": 4.003, "c": 7.993}, "sites": [["Y", "2g", 0, 0, 0.2301], ["Ni", "1c", "1/3", "2/3", 0], ["Ni", "1e", "2/3", "1/3", 0], ["Te", "1d", "1/3", "2/3", 0.5]], "relaxed_in": "r²SCAN", "starting_structure": "a guess, made by putting other elements into another crystal's structure, and relaxing or resizing it with learned potentials"}, "values": {"unscreened_plasma_energy_of_free_electrons_eV": 2.91, "least_unscreened_plasma_energy_over_polarisations_eV": 1.11, "polarisation_of_plasmon_and_onset": "across c", "lowest_plasmon_eV": 14.21, "interband_onset_eV": null, "reflectance_percent": {"450 nm": 40, "550 nm": 39, "633 nm": 40, "650 nm": 40}, "permittivity_at_633_nm": {"ε1": 4.4, "ε2": 12}, "dip_in_reflectance": {"wavelength_nm": 570, "reflectance_percent": 39}, "interband_ε2": {"0.5 eV": 9.9, "0.75 eV": 13, "1 eV": 19, "1.25 eV": 24, "1.5 eV": 19, "2 eV": 12, "3 eV": 15, "5 eV": 7.3}, "colour_CIELAB": {"L*": 69, "a*": 0, "b*": -2, "C*": 2}, "sunlight_absorbed_by_an_opaque_piece_percent": 54, "daylight_through_a_10_nm_film_percent": 38, "width_of_hyperbolic_range_eV": 0.24, "absorption_of_a_small_sphere_in_water_um2_per_um3": {"400 to 700 nm": 14, "700 to 1350 nm": 6.4}, "mean_interband_ε2_from_800_to_2500_nm": 17}, "ground_state": {"method": "r²SCAN", "program": "dft", "energy_above_hull_meV_per_atom": 15, "magnetic_order": "ferromagnetic", "kind_of_order_is_decided_in_this_method": false}, "notes_on_the_results": {"notes": ["The free electrons' plasma energy is 2.91 eV (3.5 across c and 1.1 along c). The plasmon is given for light polarised across c, where the crystal conducts best. That polarisation's ε₁ first rises through zero at 0.67 eV, but with an ε₂ of 16 that is too damped to count as a plasmon. The lowest zero that is sharp, or has little loss, is the plasmon at 14.21 eV.", "Up to 8 eV, the mean ε₂ of the transitions between bands has local peaks of 24 at 1.3 eV and 15 at 3.0 eV. For light polarised across c, the ε₂ of the transitions between bands is already over 1 at 0.3 eV, the lowest energy that is looked at, so no onset is given. A clear window, in which it stays under 1 just above the plasmon, is looked for only where the plasmon lies under 5 eV.", "At 633 nm, by axis, ε is 3.0 + 14i across c and 7.1 + 7.6i along c. Depending on the polarisation, it reflects 44% across c and 32% along c, a contrast of 12 points.", "The absorption of a small sphere of it in water has no strong, clear peak between 0.5 and 5 eV, but rises to 50 μm² per μm³ by 5 eV. The sphere's plasmon needs ε₁ near −3.5 and a small ε₂.", "From 0.3 eV, the lowest energy that is looked at, to 0.54 eV the crystal is hyperbolic: ε₁ is negative for one polarisation and positive for another, and in both larger in size than ε₂. The loss matters least at 0.38 eV, where ε is −56 + 37i across c and 16 + 10i along c. Its upper end is set by the negative ε₁, and just beyond it ε is −16 + 17i across c.", "The remaining notes are on the crystal's structure and ground state.", "The magnetic order is undecided, since the lowest states are too close to rank with confidence. DFT often gives a metal weak moments that the real one lacks, so this one's may not be real."]}, "run_times": {"this_property": ["r²SCAN single point with independent-particle optics (5 atoms, 1,152 k-points, 90 bands, k·p interpolation between the k-points, spin-polarised): 2.6 min on 4 vCPUs (AMD EPYC)."]}}